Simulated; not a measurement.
{"film": "amorphous InGaZnO₄ (cooled at 3 K/ps)", "defect": "one H in an oxygen vacancy", "method": "Plane-wave PAW DFT in VASP 6.6.1, with the potentials In_d, Ga_d_GW, Zn, O and H, at 450 eV, in a periodic amorphous cell of about 72 metal atoms, made self-consistent at the one k-point (¼, ¼, ¼). Each run begins with a rough one in PBEsol, which in a charged cell gives a BRMIX warning, as it starts from neutral atoms. Every run is a single point at a structure that r²SCAN relaxed in our DFT code, in a cell that a learned potential had quenched. A defect's structure is a minimum from a search about one site. It needn't be the lowest there, nor its charge the stable one. The cell has one defect for about 100 O, and a uniform background cancels any charge. Its O are matched to the perfect film's by the least movement, which also names any vacant site, and a distance from the defect is from the nearest of that site and its H. r²SCAN and LAK are meta-GGAs, and HSE06 is a screened hybrid. A shift is a core electron's binding energy, as XPS sees it, less its element's mean in the perfect cell. An initial-state shift has no hole, and is that of the depth of r²SCAN's 1s level, for the metals too. A shift with the hole comes from the cost in total energy of taking an electron from one atom's O 1s, In 3d, Ga 2p or Zn 2p shell and out of the cell, while the valence electrons relax, without spin, and the atoms and the other core electrons are held. That cost less the 1s level's depth is set against its mean over eight O, or two atoms of that metal, drawn at random from the perfect cell, and the difference is added to the initial-state shift. A defect's cell is aligned with the perfect one on the levels of the half of the atoms that lie furthest from the defect. The atoms described are any hydroxyl's O, the nearest metal to any H on metal and, where electrons are trapped, the nearby metal or pair of metals whose spheres gain most s electrons in r²SCAN. Beside an H, those must also match the metals that hold the electrons in our DFT code. If that leaves no O or no metal, the most changed one is added, which is that within 4 Å whose 1s level the defect moves most, up or down. In, Ga and Zn count as bonded to O within 2.65, 2.35 and 2.5 Å, and to H within 2.45, 2.2 and 2.25, and H to O within 1.3.", "film's_making": "The film is modelled by 8 cubic, periodic and stoichiometric cells of 168 atoms, with no surface and no hydrogen of their own. A learned potential cooled each from a melt, at 3 K/ps from 1,900 to 700 K, at no pressure. r²SCAN relaxed the cells to zero pressure, though a cube keeps a shear stress of about 1 GPa, and aged them: it put a vacancy (neutral, and +2) or a proton at each O, or a hydride beside each metal atom, relaxed, undid that and relaxed again, and kept any form that was over 0.04 eV lower with no O–O or metal–metal bond. A wider search can still find lower ones. A sputtered or ALD film isn't made so, and its structure may differ.", "known_errors": "An initial-state shift can have the wrong sign beside a defect: in our first 450 or so defects, r²SCAN's hole added 0.4 to 1.0 eV at a hydroxyl, and took 0.3 to 1.0 eV from a metal with trapped electrons, 0.2 ± 0.1 from a hydride's metal and 0.1 ± 0.2 from an O beside a vacancy. Beside a charged defect that was alone, with no free carriers, the shifts would be roughly 0.2 eV higher for each positive charge and lower for each negative one, which can be 100% of them, and that isn't added. The few drawn atoms leave the zero of the shifts with a hole unsure by about 0.04 eV, or 8% of a shift of 0.5 eV. In five defects' cells, a cutoff of 600 eV or four k-points moved r²SCAN's shifts by at most 0.01 eV, or 2% of their mean size. Between gases, such shifts were within about 5% of those of PySCF with all electrons, though each metal had only two or three gases. No larger cell was tried, and no second code has repeated a film.", "lab_check": "Against hydroxyls' measured O 1s shifts in eight crystalline hydroxides and oxyhydroxides, r²SCAN's were 14% (0.16 eV) off on average, mostly too small, which passes our bar of 25%. LAK's and HSE06's were 12% off. In amorphous InGaZnO₄, ZnGa₂O₄ and ZnAl₂O₄, seven separations of O 1s from a metal's line, less the same in that metal's own oxide, were 92% (0.23 eV) off in r²SCAN, which misses that bar, though the sources themselves scatter by 0.1 to 0.3 eV. The shifts of metal–metal bonds in GaSe and InSe had the right sign and were 33% too small, but are too few for a test. No shift at a vacancy or a hydride was checked.", "series": "XPS shifts: single H atoms in oxygen vacancies in amorphous InGaZnO₄ (cooled at 3 K/ps)", "cell": {"name": "cell 2, site 92", "atoms_with_no_defect": "In24 Ga24 Zn24 O96", "side_Å": 12.95, "film's_density_g/cm³": 5.88}, "charge": "−1", "hydrogen_is": "H on metal", "metals_about_the_vacant_site_in_the_perfect_film": "In2Zn", "atoms_within_4_Å_of_the_defect_or_described_below,_by_their_numbers_in_this_cell,_xyz_in_Å": "the vacant site: 0.31 -1.19 -1.29; H 167: 0.00 0.00 0.00; Zn 56: 0.08 0.77 -1.40; In 23: 0.29 -2.34 -2.65; In 0: -0.75 -1.81 0.04; O 147: 1.06 -0.14 -3.02; O 83: 1.80 0.95 1.07; O 87: -2.50 -0.36 -0.26; Zn 48: 1.87 -0.71 1.86; O 115: 0.69 -2.17 1.64; O 72: 1.90 1.80 -1.45; Ga 25: 2.72 0.29 -2.27; O 139: -1.51 1.50 -2.17; O 89: -1.30 2.71 0.75; O 107: 3.44 -0.99 -1.06; O 86: 2.26 -2.89 -3.10; O 142: -2.37 -3.03 -0.92; In 13: 0.92 1.98 2.58; O 100: -2.05 -1.93 1.97; Ga 45: 3.31 -2.84 -1.61; In 19: -2.89 1.86 -0.55; Zn 66: 2.83 2.28 0.16; O 96: -0.74 -2.85 -4.38; O 124: 0.79 0.07 3.58; Ga 44: -3.38 -1.56 -1.37; In 3: -3.35 -0.21 1.66; O 109: 2.79 -3.83 -0.21; O 73: -2.20 0.89 2.97; O 155: -0.19 -5.03 -1.49; In 5: -0.49 -1.72 3.48; O 85: -3.18 -1.49 -3.16", "about_this_form": ["A wider search in r²SCAN has since found a lower form at this site and charge.", "Its H is bonded as at charge +1, and metals nearby trap the two further electrons. Except in Ga-rich films with no In, such forms nearly always lie over their site's form at +1 in HSE06, even with the Fermi level at the conduction edge."], "atoms": [{"line": "O 1s of atom 83", "is": "the most changed O within 4 Å", "neighbours_(and_how_many_O_each_metal_has)": "Zn at 1.84 Å (4 O), Zn at 1.91 Å (4 O), In at 2.03 Å (5 O)", "from_the_defect_Å": 2.3, "in_the_perfect_film": "Zn at 1.91 Å (4 O), Zn at 1.97 Å (4 O), In at 2.08 Å (5 O), In at 2.56 Å (6 O)", "moved_from_there_Å": 1.5, "initial-state_shift_in_r²SCAN_eV": -0.89, "of_which_the_change_from_the_perfect_film_eV": -0.59, "shift_with_the_hole_eV": {"r²SCAN": -0.91, "LAK": -0.97, "HSE06": -0.96}}, {"line": "Zn 2p of atom 56", "is": "the nearest metal to an H on metal", "neighbours": "O at 1.91, 2.09 and 2.09 Å; H at 1.60 Å; nearest metal Ga at 2.82 Å", "from_the_defect_Å": 1.6, "in_the_perfect_film": "O at 1.95, 1.97, 1.99 and 2.07 Å; nearest metal Ga at 2.98 Å", "moved_from_there_Å": 0.34, "initial-state_shift_in_r²SCAN_eV": 0.69, "of_which_the_change_from_the_perfect_film_eV": 0.79, "shift_with_the_hole_eV": {"r²SCAN": 0.27, "LAK": 0.29, "HSE06": 0.22}}, {"line": "In 3d of atom 23", "is": "a metal with a share of the trapped electrons", "neighbours": "O at 2.07, 2.10 and 2.36 Å; nearest metal In at 2.93 Å", "from_the_defect_Å": 1.79, "in_the_perfect_film": "O at 2.01, 2.03, 2.06 and 2.12 Å; nearest metal Ga at 3.32 Å", "moved_from_there_Å": 0.68, "s_electrons_gained_in_r²SCAN": 0.16, "initial-state_shift_in_r²SCAN_eV": 0.11, "of_which_the_change_from_the_perfect_film_eV": 0.17, "shift_with_the_hole_eV": {"r²SCAN": -0.5, "LAK": -0.49, "HSE06": -0.54}}, {"line": "In 3d of atom 0", "is": "a metal with a share of the trapped electrons", "neighbours": "O at 2.19, 2.24, 2.29 and 2.33 Å; H at 1.96 Å; nearest metal In at 2.93 Å", "from_the_defect_Å": 1.81, "in_the_perfect_film": "O at 2.05, 2.11, 2.15, 2.19, 2.21 and 2.56 Å; nearest metal Ga at 2.96 Å", "moved_from_there_Å": 0.31, "s_electrons_gained_in_r²SCAN": 0.07, "initial-state_shift_in_r²SCAN_eV": 0.66, "of_which_the_change_from_the_perfect_film_eV": 0.56, "shift_with_the_hole_eV": {"r²SCAN": 0.03, "LAK": 0.02, "HSE06": -0.01}}], "other_atoms_within_4_Å": {"columns": "the atom (and its neighbours), its distance from the defect in Å, its initial-state shift in r²SCAN, and the change in that from the perfect film, in eV", "rows": ["O 147 (In2GaZn, was In2Ga) 2.16 0.40 0.52", "O 87 (In3Ga) 2.53 0.00 -0.25", "Zn 48 (4 O) 2.73 0.05 -0.31", "O 115 (In2Zn2) 2.81 0.57 0.22", "O 72 (GaZn3) 2.99 0.55 -0.16", "Ga 25 (4 O) 2.99 0.58 0.37", "O 139 (In3Zn) 3.05 -0.17 0.16", "O 89 (InGaZn) 3.10 0.00 0.04", "O 107 (Ga3) 3.14 1.10 0.11", "O 86 (In2Ga) 3.17 -0.30 -0.10", "O 142 (InGa2) 3.27 -0.27 -0.19", "In 13 (5 O) 3.38 0.14 -0.09", "O 100 (In3Ga) 3.44 -0.06 -0.19", "Ga 45 (4 O) 3.44 -0.04 -0.04", "In 19 (6 O) 3.48 -0.31 0.04", "Zn 66 (4 O) 3.64 0.15 -0.37", "O 96 (In2Zn) 3.66 -0.43 -0.29", "O 124 (In2GaZn) 3.67 0.19 0.19", "Ga 44 (4 O) 3.71 -0.21 -0.06", "In 3 (5 O) 3.74 -0.29 -0.09", "O 109 (GaZn3) 3.79 0.01 -0.29", "O 73 (InGaZn) 3.81 -0.24 0.01", "O 155 (InGaZn) 3.88 0.12 0.22", "In 5 (6 O) 3.92 -0.10 0.02", "O 85 (InGaZn) 3.97 -0.40 -0.06"]}, "initial-state_shifts_in_r²SCAN_of_the_cell's_95_O": {"mean_change_from_the_perfect_film_of_the_17_within_4_Å_eV": -0.04, "greatest_eV": {"here": 1.1, "at_the_same_sites_in_the_perfect_film": 0.99}, "number_over_+0.8_eV": {"here": 4, "at_the_same_sites_in_the_perfect_film": 5}}, "rough_addition_to_the_shifts_beside_the_defect_if_it_were_alone,_with_no_background_or_free_carriers,_as_a_point_charge_in_the_film's_calculated_static_permittivity_eV": -0.2, "mean_seconds_for_one_hole_on_16_vCPUs,_with_the_last_two_starting_from_r²SCAN's_orbitals": {"the start in PBEsol": 236, "r²SCAN": 418, "LAK": 465, "HSE06": 2522}, "run_times": ["r²SCAN ground state, with core levels and field gradients, in VASP, 2 runs (168 atoms): 582 to 777 s each on 16 vCPUs (AMD EPYC, Intel Xeon).", "single points with a core hole in r²SCAN, then LAK, then HSE06, in VASP, 4 runs (168 atoms): 3,340 to 4,309 s each on 16 vCPUs (AMD EPYC, Intel Xeon).", "LAK ground state, with core levels and field gradients, in VASP (168 atoms): 1,028 s on 16 vCPUs (AMD EPYC).", "HSE06 ground state, with core levels and field gradients, in VASP (168 atoms): 4,594 s on 16 vCPUs (AMD EPYC)."]}